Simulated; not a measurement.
{"formula": "Ba2Sb2O2Se3", "space_group": "C2/m", "property": "electric field gradients and quadrupole couplings", "method": {"name": "r²SCAN+rVV10", "program": "dft", "known_error": "In our tests on 74 crystals, 83 quadrupole couplings of various elements lay typically 10% from the measured ones, and within 25% four times in five, though small ones can be far off."}, "notes": ["The gradients are for atoms at rest. Vzz is the tensor's principal value of largest size. A coupling is the size of eQVzz/h, for the isotope's tabulated quadrupole moment Q (Stone, IAEA, INDC(NDS)-0833, 2021). A site's number counts its element's sites in the structure's order.", "Spin–orbit coupling is left out, which can move the gradients at and beside Sb. In our tests it moved some heavy elements' by next to nothing, and Bi's in Bi₂Se₃ by over half.", "The remaining notes are on the crystal's structure and ground state.", "Without spin–orbit coupling, a narrow gap in r²SCAN+rVV10 of a compound of Sb, Te, Hg or Tl can be too wide as well as too narrow."], "structure": {"cell": {"a": 13.799, "b": 4.124, "c": 9.844, "beta": 124.41}, "sites": [["Ba", "4i", 0.0937, 0, 0.3903], ["Sb", "4i", 0.3129, 0, 0.8584], ["O", "4i", 0.3152, 0, 0.662], ["Se", "2a", 0, 0, 0], ["Se", "4i", 0.3586, 0, 0.2843]], "relaxed_in": "r²SCAN+rVV10", "starting_structure": "a guess, made by putting other elements into another crystal's structure, and relaxing or resizing it with learned potentials"}, "values": {"sites": {"Ba": {"Vzz_1e21_V_per_m2": 4.32, "asymmetry": 0.21, "isotope": "137Ba", "quadrupole_coupling_size_MHz": 24.6, "highest_NQR_line_MHz": 12.4}, "Sb": {"Vzz_1e21_V_per_m2": -23.8, "asymmetry": 0.02, "Vzz_axis": "towards a neighbouring O", "isotope": "121Sb", "quadrupole_coupling_size_MHz": 313, "highest_NQR_line_MHz": 93.9}, "O": {"Vzz_1e21_V_per_m2": 8.7, "asymmetry": 0.07, "isotope": "17O", "quadrupole_coupling_size_MHz": 5.38, "highest_NQR_line_MHz": 1.61}, "Se1": {"Vzz_1e21_V_per_m2": -24.0, "asymmetry": 0.23}, "Se2": {"Vzz_1e21_V_per_m2": -18.2, "asymmetry": 0.31}}}, "ground_state": {"method": "r²SCAN+rVV10", "program": "dft", "energy_above_hull_meV_per_atom": 0, "magnetic_order": "none"}, "notes_on_the_results": {"notes": ["By Löwdin's projections, Sb's p orbital along the axis of Vzz holds 0.74 electrons, and the two across it 0.75 each on average. These counts move charge from anions to cations, so they compare only between sites with like neighbours, and to about 0.03 electron. In our tests an imbalance of under 0.2 electron followed the gradient poorly."]}, "run_times": {"this_property": ["r²SCAN+rVV10 single point with electric field gradients (9 atoms, 180 k-points): 25 s on 4 vCPUs (AMD EPYC).", "r²SCAN+rVV10 single point (9 atoms, 180 k-points): 26 s on 4 vCPUs (AMD EPYC).", "Together these used 3.4 vCPU-minutes."]}}